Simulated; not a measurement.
{"formula": "Ca3In2Sn", "space_group": "Cmmm", "property": "relaxed structure and formation energy", "method": {"name": "r²SCAN", "program": "dft", "known_error": "On alloys and other crystals with few anions or none in our tests, it missed measured formation enthalpies by 0.05 eV per atom and volumes by 1.5% on average. Its competing phases and elements may have used any of our builds. Put on one zero, their energies agreed within 0.13 meV per atom in nine of ten, but about one magnetic run in fifty ended in another state."}, "notes": ["A learned potential took the relaxation's first steps, and DFT finished it. No distortion of lower symmetry was looked for, except any that an order of spins or orbitals brings, so the crystal may be unstable against one.", "The values with spin–orbit coupling rest on a further run, with no atom moved. All the others leave it out.", "The hull is built from a list of measured and predicted phases of these elements, in the same method. Most of those were relaxed by a learned potential and then loosely by DFT, which in a few left the potential's cell as it was.", "The states at the Fermi level are averaged over about 0.1 eV.", "A label such as Ca1 counts that element's sites, in the structure's order.", "The formation energy is relative to fcc Ca, tetragonal In and grey Sn.", "Our list of phases has no other structure of this formula, so none was compared.", "r²SCAN puts grey tin, the reference for Sn, about 0.1 eV per atom too far below white tin, the metal (against the real difference in Mehl et al., arXiv:2010.07168). So a metal's formation energy can be about 0.1 eV too high for each Sn atom, as our fit to measured intermetallics also finds, with a wide scatter. That changes its energy above the hull only where elemental Sn is a competing phase."], "structure": {"cell": {"a": 5.476, "b": 16.784, "c": 3.7}, "sites": [["Ca", "2a", 0, 0, 0], ["Ca", "4i", 0, 0.34, 0], ["In", "4j", 0, 0.1794, 0.5], ["Sn", "2c", 0.5, 0, 0.5]], "relaxed_in": "r²SCAN", "before_relaxation": {"source": "a calculated one from the Alexandria database", "space_group": "Cmmm", "cell": {"a": 5.505, "b": 16.711, "c": 3.743}, "sites": [["Ca", "2a", 0, 0, 0], ["Ca", "4i", 0, 0.338, 0], ["In", "4j", 0, 0.1766, 0.5], ["Sn", "2c", 0.5, 0, 0.5]]}}, "values": {"formation_energy_eV_per_atom": -0.616, "energy_above_hull_meV_per_atom": 64, "cohesive_energy_eV_per_atom": 3.0, "band_gap_eV": 0.0, "states_at_fermi_level_per_eV_per_atom": 0.26, "unenhanced_sommerfeld_coefficient_mJ_per_K2_per_mol_of_atoms": 0.62, "density_g_per_cm3": 4.58, "volume_Å3_per_atom": 28.34, "magnetic_order": "none", "formation_energy_with_spin_orbit_eV_per_atom": -0.62, "band_gap_with_spin_orbit_eV": 0.0, "states_at_fermi_level_with_spin_orbit_per_eV_per_atom": 0.27, "dimensions_of_bonding": 3, "is_polar": false, "nearest_neighbours_Å": {"Ca–Sn": 3.26, "Ca–In": 3.27}, "neighbours": {"Ca1": "4 Sn at 3.30 Å, 4 In at 3.53 Å and 6 Ca (2 at 3.70 and 4 at 3.84 Å)", "Ca2": "2 Sn at 3.26 Å, 6 In (2 at 3.27 and 4 at 3.32 Å) and 4 Ca (2 at 3.70 and 2 at 3.84 Å)", "In": "8 Ca (2 at 3.27, 4 at 3.32 and 2 at 3.53 Å) and 4 In (2 at 3.62 and 2 at 3.70 Å)", "Sn": "8 Ca (4 at 3.26 and 4 at 3.30 Å)"}, "shortest_distances_of_other_pairs_Å": {"Sn–Sn": 3.7}, "lowest_mixture_of_other_formulas": [{"formula": "CaIn2", "space_group": "P6_3/mmc", "share_of_atoms": 0.5, "formation_energy_eV_per_atom": -0.594, "structure_is_from": "the Materials Project"}, {"formula": "Ca2Sn", "space_group": "Pnma", "share_of_atoms": 0.5, "formation_energy_eV_per_atom": -0.766, "structure_is_from": "the Materials Project"}], "energy_above_that_mixture_meV_per_atom": 64}, "notes_on_the_results": {"notes": ["The relaxed crystal is itself among the listed phases, one from Alexandria.", "No lower state came from starting with parallel or opposed spins."]}, "run_times": {"relaxation_and_ground_state": ["The learned potential PET-MAD, first guess at the structure, which DFT may not use (6 atoms): 15 s on 4 vCPUs (AMD EPYC).", "r²SCAN single point, 9 runs: from 8 s (6 atoms, 240 k-points, light settings) to 24 s (12 atoms, 112 k-points, spin-polarised, light settings) on 4 vCPUs (AMD EPYC), summing to 2.2 min.", "r²SCAN single point, 3 runs (12 atoms, spin-polarised, light settings): from 7 s (120 k-points) to 10 s (144 k-points) on 16 vCPUs (AMD EPYC), summing to 26 s.", "r²SCAN relaxation (6 atoms, 240 k-points, 5 steps): 28 s on 4 vCPUs (AMD EPYC).", "r²SCAN relaxation (6 atoms, 486 k-points, 7 steps): 17 s on 16 vCPUs (AMD EPYC).", "r²SCAN single point with band energies (6 atoms, 288 k-points, bands at 215 k-points): 10 s on 16 vCPUs (AMD EPYC).", "r²SCAN single point with density of states (6 atoms, 140 k-points, 1,120-point k-mesh for the density of states): 23 s on 4 vCPUs (AMD EPYC).", "r²SCAN+SOC single point with density of states (6 atoms, 140 k-points, 1,120-point k-mesh for the density of states): 23 s on 16 vCPUs (AMD EPYC).", "Together these used 33 vCPU-minutes."]}}